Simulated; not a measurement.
{"formula": "FeNi15Ge4", "space_group": "P4/mmm", "property": "magnetocrystalline anisotropy and orbital moments", "method": {"name": "r²SCAN with spin–orbit coupling, in the projected form, by second variation, summed by tetrahedra", "program": "dft", "known_error": "On 20 ferromagnetic metals in our tests, given their measured structures and orders, it had the measured easy direction for 16 and the anisotropy constant within a factor of two for 10, but another order can reverse its sign. r²SCAN has no unique form for spins that can tilt. On 60 random magnets with small cells, in the DFT code but with smearing, older PAW data and coarser k-meshes, the spin–orbit part in its multicollinear form, which we trust less, differed from the projected form's by a median of 21%, and had the other sign for 6. In the projected form, second variation came within 10% of self-consistent runs for 56 of the 58 of those that had both."}, "notes": ["These values belong to the calculated collinear order, which may well not be the real one, and another order would have others.", "The anisotropy is for 0 K, and includes the dipolar energy. We haven't tested the orbital moments against measurements.", "An element's sites are numbered as they come in the structure.", "The remaining notes are on the crystal's structure and ground state.", "r²SCAN puts the magnetic metals Cr, Fe and Co too low in energy beside many of their compounds, so one that has been made can seem unstable, most of all where that element is among its competing phases.", "r²SCAN can give a metal moments that are too large, or that the real one lacks, and can choose the wrong order."], "caution": "The crystal's structure or ground state is in some doubt; see the notes after the results.", "structure": {"cell": {"a": 3.533, "c": 17.628}, "sites": [["Fe", "1a", 0, 0, 0], ["Ni", "1c", 0.5, 0.5, 0], ["Ni", "2e", 0, 0.5, 0.5], ["Ni", "2h", 0.5, 0.5, 0.1997], ["Ni", "2h", 0.5, 0.5, 0.3998], ["Ni", "4i", 0, 0.5, 0.0982], ["Ni", "4i", 0, 0.5, 0.2995], ["Ge", "2g", 0, 0, 0.1995], ["Ge", "2g", 0, 0, 0.3998]], "relaxed_in": "r²SCAN", "starting_structure": "a calculated one from the Alexandria database"}, "values": {"anisotropy_constant_MJ_per_m3": -0.15, "anisotropy_energy_meV_per_magnetic_atom": -0.035, "easy_plane_at_right_angles_to": "c", "direction_is_clear_of_the_k_point_error": true, "field_that_turns_it_out_of_the_plane_T": 1.1, "spin_magnetisation_T": 0.36, "orbital_moments_μB": {"spins along c": {"Fe": 0.05, "Ni1": 0.042, "Ni2": 0.01, "Ni3": 0.007, "Ni4": 0.001, "Ni5": 0.033}, "spins along a": {"Fe": 0.048, "Ni1": 0.041, "Ni2": 0.005, "Ni3": 0.015, "Ni4": 0.005, "Ni5": 0.032}}}, "ground_state": {"method": "r²SCAN", "program": "dft", "energy_above_hull_meV_per_atom": 7, "magnetic_order": "ferromagnetic", "kind_of_order_is_decided_in_this_method": false}, "notes_on_the_results": {"notes": ["Spin–orbit coupling is added to the collinear state by second variation. In r²SCAN the spin moments within atomic spheres are Fe 3.25, Ni1 0.79, Ni2 0.13, Ni3 0.23, Ni4 0.08, Ni5 0.60 μB. The magnetic atoms are taken to be those of Fe, Ni1 and Ni5.", "The spins lie in the plane at right angles to c. Along c they cost 0.0347 meV per magnetic atom more, so K = −0.152 MJ/m³, to within about 0.022 from the k-points and how they are summed.", "In meV per magnetic atom, the energy along a less that along c is made of −0.0029 from spin–orbit coupling in second variation with smearing, −0.0071 from removing the smearing and −0.0247 from the dipolar fields between the atoms (without a sample's shape). Half the change in each element's spin–orbit energy is Fe +0.0036, Ni −0.0081, Ge +0.0018. That splits what two elements cause together equally between them, and would add up to the first part if second order were exact. The shares leave out what removing the smearing adds, so they are at best a rough guide to which element causes the anisotropy.", "Orbital moments are means over a site's atoms, projected on orthogonalised (Löwdin) atomic orbitals, in second variation, and positive where parallel to the atom's spin.", "As a magnet it has no easy axis, and so no magnetic hardness.", "The dipolar part is summed over the spin density of the run without spin–orbit coupling. It leaves out each atom's field on itself, taking an atom to be all the points that lie nearest to it. With touching spheres as the atoms, it would be −0.0246 meV per magnetic atom, in place of −0.0247.", "In its projected form, r²SCAN sees the spin density only along the direction that is being tested, so a tilt of the spins away from that direction has no exchange field.", "The finest k-mesh has 2,904 points. The directions' energies are summed on it by tetrahedra, which have no smearing but converge more slowly with the k-mesh. The density, the spin and orbital moments and the elements' shares have a Gaussian smearing of 0.1 eV. The PAW data and the cutoff, of 561 eV, are the defaults of the DFT code.", "The remaining notes are on the crystal's structure and ground state.", "The magnetic order is undecided, since the lowest states are too close to rank with confidence."]}, "run_times": {"this_property": ["r²SCAN single point (20 atoms, 363 k-points, spin-polarised): 37 s on 8 vCPUs (AMD EPYC).", "NumPy and SciPy, dipolar sum over the spin density: 7 s on 8 vCPUs (AMD EPYC).", "r²SCAN single point with force-theorem magnetic anisotropy, continued from the converged state (20 atoms, 363 k-points, 2,904-point k-mesh for the non-self-consistent bands, spin-polarised): 6.5 min on 8 vCPUs (AMD EPYC).", "Together these used 58 vCPU-minutes."]}}